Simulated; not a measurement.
{"material": "amorphous Sn₆₂In₃₈ oxide", "family": "amorphous oxide semiconductors", "design": {"base": "In", "second": "Sn", "second_percent": 62, "third": null, "third_percent": 0, "fourth": null, "fourth_percent": 0}, "nominal_atomic_percent": {"In": 13.52, "O": 64.41, "Sn": 22.06}, "method": "One cell of this glass, which learned potentials quenched from the melt and DFT then relaxed. One cell's values scatter about the glass's. Springs kept the hot anions from pairing. So fast a quench leaves more disorder than a real glass has, and the composition may really crystallise or unmix. VASP then calculated the cells in r²SCAN+rVV10 at one k-point, without spin. A cell counts as relaxed if no force is over 0.15 eV/Å. A learned potential proposes how the ions follow a strain or a field, and directions in which it slides are pinned. That can leave one cell's modulus a fifth too high. The moduli are Voigt's averages, an upper bound. Neighbours are counted within 1.32 times the cation's usual distance to its three nearest anions, and their means are over the cations. The mean bond length averages each kind of bond's median. The formation energy is from the elements' crystals and molecules, whose runs had their own cutoff and k-meshes, with no correction. The electrons' responses are plain r²SCAN's. The spectrum is of independent electrons on a finer mesh, with the empty bands raised by HSE06's shift. Tauc's line is fitted where α is 30,000 to 200,000 per cm, and no gap is given where it ends well below the cells' lowest transitions. The index is at 633 nm, from ε∞ in a finite field, with that spectrum's dispersion.", "check_against_measurements": {"summary": "Against measurements on dense films and bulk glasses of oxides and oxynitrides, this method's mean error, and its root-mean-square error in a change, were: density 1% low and 5% (45 cases); Young's modulus 18% low and 21% (29 cases); index 1% high and 3% (34 cases); dielectric constant κ 3% low and 37% (76 cases); Tauc gap 13% low and 23% (31 cases, and 1 with no value). Over amorphous materials of all sorts, they were 1% high and 2% for 50 bond lengths, and 1% high and 13% for 53 coordination numbers. No formation energy or thermal conductivity was compared.", "properties": {"density": {"bar": "met", "least_change_taken_as_resolved": "12%"}, "Young's modulus": {"bar": "missed, with an error in a change of 21% (23% among films), against a bar of 11% and 64% for predicting no change", "least_change_taken_as_resolved": "26%"}, "refractive index": {"bar": "missed, with an error in a change of 4.1% among films, against a bar of 3.5% and 19% for predicting no change", "least_change_taken_as_resolved": "7%"}, "dielectric constant κ": {"bar": "missed, with an error in a change of 37% (45% among films), against a bar of 15% and 90% for predicting no change", "least_change_taken_as_resolved": "57%"}, "mean bond length": {"bar": "missed, with an error in a change of 2.7% among films, against a bar of 2% and 22% for predicting no change", "least_change_taken_as_resolved": "4%"}, "mean coordination number": {"bar": "missed, with an error in a change of 13% (15% among films), against a bar of 10% and 69% for predicting no change", "least_change_taken_as_resolved": "17%"}}}, "atoms_in_the_cell": {"In": 14, "O": 67, "Sn": 23}, "density_g_per_cm3": 6.676, "youngs_modulus_gpa": 128.497, "mean_coordination": 5.865, "mean_bond_length_angstrom": 2.106, "formation_energy_ev_per_atom": -1.768, "bulk_modulus_gpa": 110.881, "shear_modulus_gpa": 49.163, "failures": [], "structure_from_the_learned_potential": {"cubic_cell_side_angstrom": 11.06, "positions_angstrom": {"In": [[10.123, 5.937, 2.674], [1.716, 4.084, 4.488], [2.392, 7.336, 3.395], [9.132, 0.098, 8.652], [8.344, 0.883, 3.703], [9.852, 0.184, 0.83], [5.915, 1.929, 8.518], [1.951, 5.413, 0.828], [0.996, 0.498, 3.86], [7.682, 6.393, 5.268], [4.846, 7.904, 0.558], [2.528, 4.455, 7.609], [5.33, 6.94, 8.134], [9.81, 3.275, 5.684]], "O": [[3.436, 4.713, 5.662], [4.035, 7.791, 9.679], [3.156, 1.035, 0.459], [6.447, 4.956, 4.207], [10.34, 1.115, 2.766], [5.325, 1.112, 2.234], [3.156, 8.609, 7.513], [2.173, 5.383, 2.916], [4.136, 2.736, 9.4], [3.095, 3.583, 0.57], [6.482, 8.207, 5.487], [9.213, 7.27, 0.393], [0.984, 1.206, 9.142], [1.389, 7.117, 5.337], [8.495, 9.198, 7.71], [2.207, 11.015, 6.183], [0.354, 9.743, 4.77], [9.812, 9.633, 10.122], [8.128, 2.378, 4.97], [0.652, 10.197, 0.989], [2.683, 0.105, 2.77], [10.45, 11.002, 7.093], [4.647, 7.016, 3.384], [5.288, 10.603, 5.423], [7.302, 0.548, 7.761], [4.149, 5.305, 8.736], [1.473, 6.232, 8.098], [6.669, 3.808, 9.262], [1.154, 7.249, 10.792], [9.203, 1.461, 10.236], [8.346, 6.814, 3.217], [4.116, 5.874, 0.684], [2.588, 2.379, 7.104], [0.413, 8.516, 7.413], [10.241, 2.486, 7.692], [4.432, 0.418, 8.075], [2.314, 9.776, 9.853], [9.089, 4.157, 9.868], [6.586, 5.751, 6.988], [9.457, 9.391, 1.982], [11.04, 4.829, 1.121], [1.633, 2.625, 2.886], [3.115, 8.465, 1.609], [0.639, 4.554, 6.272], [1.371, 3.89, 9.455], [6.519, 1.425, 10.56], [0.444, 1.973, 5.251], [6.168, 4.128, 0.784], [5.418, 2.46, 6.489], [6.229, 9.388, 2.495], [8.319, 10.305, 5.155], [3.731, 2.064, 4.498], [9.587, 7.434, 5.639], [8.814, 3.21, 1.609], [5.844, 9.014, 8.118], [0.383, 2.179, 0.332], [0.446, 7.446, 2.433], [9.048, 5.03, 6.549], [4.678, 10.042, 11.042], [7.952, 0.534, 1.717], [10.538, 4.2, 3.777], [9.564, 6.676, 8.501], [3.216, 8.975, 4.459], [4.49, 3.821, 2.989], [7.189, 9.199, 0.015], [6.462, 6.843, 1.286], [7.058, 6.712, 9.46]], "Sn": [[7.859, 8.212, 1.767], [10.877, 8.387, 0.807], [5.163, 8.868, 4.129], [4.745, 4.364, 10.42], [3.952, 1.019, 6.18], [9.893, 9.369, 6.063], [8.513, 8.111, 9.624], [2.35, 2.254, 10.228], [6.231, 11.019, 0.913], [8.053, 5.225, 8.384], [1.892, 8.97, 5.974], [7.721, 3.021, 11.052], [10.789, 3.038, 2.054], [3.572, 2.013, 2.364], [5.025, 3.719, 4.981], [10.64, 2.906, 9.613], [5.522, 5.428, 2.379], [1.879, 7.911, 9.044], [2.632, 10.243, 0.9], [4.186, 9.764, 8.99], [0.866, 1.325, 7.119], [10.949, 6.413, 6.801], [6.845, 9.979, 6.619]]}}, "structure_relaxed_by_dft": {"cubic_cell_side_angstrom": 11.04, "positions_angstrom": {"In": [[10.106, 5.93, 2.68], [1.726, 4.077, 4.485], [2.388, 7.32, 3.382], [9.12, 0.101, 8.645], [8.313, 0.894, 3.684], [9.848, 0.19, 0.826], [5.904, 1.921, 8.502], [1.944, 5.395, 0.819], [0.996, 0.491, 3.848], [7.67, 6.378, 5.261], [4.835, 7.883, 0.551], [2.534, 4.446, 7.596], [5.308, 6.934, 8.102], [9.787, 3.264, 5.674]], "O": [[3.453, 4.718, 5.654], [4.011, 7.772, 9.663], [3.163, 1.031, 0.448], [6.455, 4.949, 4.189], [10.314, 1.113, 2.77], [5.322, 1.119, 2.234], [3.173, 8.567, 7.483], [2.151, 5.369, 2.906], [4.13, 2.737, 9.369], [3.097, 3.566, 0.574], [6.468, 8.189, 5.478], [9.189, 7.248, 0.392], [0.987, 1.201, 9.126], [1.385, 7.088, 5.337], [8.477, 9.171, 7.693], [2.198, 10.986, 6.189], [0.354, 9.715, 4.755], [9.814, 9.611, 10.1], [8.092, 2.393, 4.948], [0.657, 10.178, 0.991], [2.688, 0.104, 2.758], [10.43, 10.978, 7.084], [4.647, 7.001, 3.374], [5.273, 10.584, 5.415], [7.289, 0.543, 7.756], [4.138, 5.305, 8.728], [1.467, 6.21, 8.103], [6.66, 3.804, 9.238], [1.142, 7.238, 10.77], [9.181, 1.475, 10.221], [8.33, 6.816, 3.222], [4.107, 5.858, 0.683], [2.575, 2.377, 7.092], [0.417, 8.507, 7.414], [10.216, 2.488, 7.687], [4.412, 0.415, 8.063], [2.298, 9.772, 9.82], [9.072, 4.162, 9.855], [6.561, 5.732, 6.969], [9.439, 9.381, 1.986], [11.011, 4.821, 1.115], [1.633, 2.622, 2.877], [3.106, 8.442, 1.602], [0.639, 4.537, 6.269], [1.374, 3.895, 9.453], [6.494, 1.427, 10.542], [0.441, 1.964, 5.239], [6.167, 4.111, 0.787], [5.418, 2.451, 6.481], [6.214, 9.383, 2.491], [8.301, 10.291, 5.138], [3.717, 2.067, 4.491], [9.573, 7.409, 5.632], [8.796, 3.21, 1.62], [5.84, 9.004, 8.108], [0.387, 2.168, 0.336], [0.442, 7.444, 2.437], [9.025, 5.008, 6.553], [4.677, 10.02, 11.016], [7.94, 0.541, 1.695], [10.514, 4.193, 3.78], [9.546, 6.665, 8.494], [3.208, 8.963, 4.446], [4.483, 3.816, 2.985], [7.189, 9.191, 0.003], [6.459, 6.83, 1.274], [7.029, 6.701, 9.439]], "Sn": [[7.845, 8.203, 1.771], [10.851, 8.372, 0.802], [5.153, 8.851, 4.122], [4.745, 4.357, 10.398], [3.938, 1.019, 6.167], [9.871, 9.348, 6.043], [8.488, 8.099, 9.608], [2.354, 2.247, 10.201], [6.216, 11.002, 0.906], [8.031, 5.217, 8.375], [1.89, 8.947, 5.963], [7.717, 3.005, 11.035], [10.774, 3.032, 2.058], [3.564, 2.022, 2.35], [5.039, 3.712, 4.974], [10.624, 2.915, 9.606], [5.522, 5.413, 2.369], [1.866, 7.903, 9.022], [2.633, 10.225, 0.896], [4.177, 9.742, 8.972], [0.858, 1.319, 7.107], [10.934, 6.393, 6.796], [6.832, 9.963, 6.606]]}}, "run_times": ["melt and quench on the learned potential PET-MAD-S 1.6, 3 runs (101 to 104 atoms): 3,300 to 8,078 s each on 16 vCPUs (AMD EPYC).", "r²SCAN+rVV10 relaxation in VASP, 6 runs (101 to 104 atoms): 597 to 3,002 s each on 16 vCPUs (AMD EPYC, Intel Xeon).", "r²SCAN response to a field in VASP, 4 runs (101 to 104 atoms): 1,452 to 2,084 s each on 16 vCPUs (AMD EPYC, Intel Xeon).", "r²SCAN+rVV10 force constants in VASP, 4 runs (101 to 104 atoms): 841 to 1,407 s each on 16 vCPUs (AMD EPYC, Intel Xeon).", "r²SCAN+rVV10 elastic constants in VASP, 6 runs (101 to 104 atoms): 1,154 to 1,921 s each on 16 vCPUs (AMD EPYC, Intel Xeon).", "HSE06 levels in VASP, 4 runs (101 to 104 atoms): 206 to 450 s each on 16 vCPUs (AMD EPYC, Intel Xeon).", "r²SCAN optical spectrum in VASP, 4 runs (101 to 104 atoms): 1,876 to 2,347 s each on 16 vCPUs (AMD EPYC, Intel Xeon).", "melt and quench on the learned potential PET-MAD-S 1.6, 3 runs (101 to 104 atoms): 8,531 to 8,857 s each on 4 vCPUs (AMD EPYC)."]}